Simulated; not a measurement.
{"formula": "Mg2Co", "space_group": "I4/mcm", "property": "electric field gradients and quadrupole couplings", "method": {"name": "r²SCAN", "program": "dft", "known_error": "In our tests on 74 crystals, none a known magnet or with a U, 83 quadrupole couplings lay typically 10% from the measured ones, but small ones can be far off, and in four salts with nearly degenerate d orbitals Fe's Mössbauer splittings were mostly 1.6 to 3 times too large."}, "notes": ["The gradients are for atoms at rest. Vzz is the tensor's principal value of largest size. A coupling is the size of eQVzz/h, for the isotope's tabulated quadrupole moment Q (Stone, IAEA, INDC(NDS)-0833, 2021).", "The gradients are those of the magnetic state, whose order, uneven filling of the orbitals or slight distortion can give a site a gradient or an asymmetry that the structure's symmetry forbids. Where it makes a site's atoms differ, the largest is given. An NQR line leaves out the hyperfine field of that order, which would split it.", "The remaining notes are on the crystal's structure and ground state.", "r²SCAN puts the magnetic metals Cr, Fe and Co too low in energy beside many of their compounds, so one that has been made can seem unstable, most of all where that element is among its competing phases.", "r²SCAN can give a metal moments that are too large, or that the real one lacks, and can choose the wrong order."], "caution": "Some of these results are doubtful; see the notes after them.", "values": {"sites": {"Mg": {"Vzz_1e21_V_per_m2": -2.51, "asymmetry": 0.31, "isotope": "25Mg", "quadrupole_coupling_size_MHz": 12.1, "highest_NQR_line_MHz": 3.56}, "Co": {"Vzz_1e21_V_per_m2": 1.96, "asymmetry": 0.0, "Vzz_axis": "along c (towards a neighbouring Co)", "isotope": "59Co", "quadrupole_coupling_size_MHz": 19.9, "highest_NQR_line_MHz": 4.27}}}, "structure": {"cell": {"a": 6.457, "c": 4.957}, "sites": [["Mg", "8h", 0.1713, 0.6713, 0], ["Co", "4a", 0, 0, 0.25]], "relaxed_in": "r²SCAN", "starting_structure": "a calculated one from the Alexandria database"}, "ground_state": {"method": "r²SCAN", "program": "dft", "energy_above_hull_meV_per_atom": 104, "magnetic_order": "ferromagnetic"}, "notes_on_the_results": {"notes": ["By Löwdin's projections, Co's d orbitals hold 8.08 electrons, and dxy + dx²−y² − (dxz + dyz)/2 − dz² is +0.35, with z along the axis of Vzz. These counts move charge from anions to cations, so they compare only between sites with like neighbours, and to about 0.03 electron. A positive imbalance makes Vzz more positive, but uneven p orbitals, which aren't counted, often outweigh it.", "At Mg, a coarser mesh of k-points may change the gradient by up to a quarter, or by 0.04 × 10²¹ V/m² where it is small.", "The remaining notes are on the crystal's structure and ground state.", "Another structure of this formula, one built by analogy with a form of Mg₂Ni, in space group P6_222, lies 17 meV per atom below the crystal."]}, "run_times": {"this_property": ["r²SCAN single point with electric field gradients, 2 runs (6 atoms, spin-polarised): 13 s (13×13×13 k-mesh) and 64 s (4,000 k-points) on 16 vCPUs.", "r²SCAN single point (6 atoms, 1,280 k-points, spin-polarised): 1.7 min on 4 vCPUs (Intel Xeon).", "Together these used 27 vCPU-minutes."]}}